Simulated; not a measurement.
{"formula": "Ce5YS6", "space_group": "C2/m", "property": "band gap", "method": {"name": "HSE06, without phonons or spin–orbit coupling", "program": "dft", "known_error": "In our tests HSE06 left no gap in two magnets that are measured to have one of about 1 eV or more."}, "notes": ["The calculation keeps the crystal's symmetry, so it could miss a gap that needs orbitals or charges to order, or atoms to pair.", "The remaining notes are on the crystal's structure and ground state.", "r²SCAN leaves the 4f electron of trivalent Ce at the Fermi level, which can make an insulator a metal. A partly filled 4f shell has several states in r²SCAN, and a calculation can end in one that is up to 0.1 eV per atom above the lowest.", "r²SCAN can give a metal moments that are too large, or that the real one lacks, and can choose the wrong order."], "caution": "The crystal's structure or ground state is in some doubt; see the notes after the results.", "values": {"band_gap_eV": 0.0}, "structure": {"cell": {"a": 7.05, "b": 12.212, "c": 7.048, "beta": 109.51}, "sites": [["Ce", "2a", 0, 0, 0], ["Ce", "4g", 0, 0.3309, 0], ["Ce", "4h", 0, 0.1663, 0.5], ["Y", "2d", 0, 0.5, 0.5], ["S", "4i", 0.258, 0, 0.7459], ["S", "8j", 0.2431, 0.3378, 0.7432]], "relaxed_in": "r²SCAN", "starting_structure": "a calculated one from the Alexandria database"}, "ground_state": {"method": "r²SCAN", "program": "dft", "energy_above_hull_meV_per_atom": 4, "band_gap_eV": 0.0, "magnetic_order": "antiferromagnetic", "kind_of_order_is_decided_in_this_method": false}, "notes_on_the_results": {"notes": ["The remaining notes are on the crystal's structure and ground state.", "The magnetic order is undecided, since the lowest states are too close to rank with confidence."]}, "run_times": {"this_property": ["HSE06 single point with band energies, with its SCF unconverged (24 atoms, 18 k-points, bands at 17 k-points, spin-polarised): 4.0 min on 32 vCPUs (Intel Xeon).", "HSE06 single point with band energies (24 atoms, 18 k-points, bands at 17 k-points, spin-polarised): 3.8 h on 32 vCPUs (Intel Xeon).", "PBEsol+U single point, with its SCF unconverged, 2 runs (24 atoms, 4 k-points, spin-polarised): 13 to 22 min each on 4 vCPUs (Intel Xeon).", "PBEsol+U single point, with its SCF unconverged (24 atoms, 4 k-points, spin-polarised): 12 min on 16 vCPUs (Intel Xeon).", "HSE06 single point, with its SCF unconverged, 2 runs (24 atoms, 18 k-points, spin-polarised): 6.6 to 14 min each on 32 vCPUs (Intel Xeon).", "Together these used 142 vCPU-hours."]}}